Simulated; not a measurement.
{"formula": "Au2HfAl", "space_group": "Fm-3m", "property": "relaxed structure and ground state", "method": {"name": "AM05", "program": "VASP 6.6.1", "in_general": "The crystal is relaxed with density functional theory in VASP, a plane-wave PAW code, using AM05, a GGA functional, with spin. DFT starts from a learned potential's guess (PET-MAD or PET-OMat) where that lies near the starting structure, and from the starting structure too where the guess goes far. A few collinear magnetic orders are tried wherever a moment survives, and the relaxation keeps the starting symmetry unless such an order lowers it. All this is at 0 K, for perfectly ordered crystals, without zero-point energy, spin–orbit coupling, a Hubbard U or long-range dispersion forces. VASP gives the energies, forces and stresses, and our own optimiser moves the atoms and the cell, with the stress corrected for the finite cutoff."}, "structure": {"cell": {"a": 6.529}, "sites": [["Au", "8c", 0.25, 0.25, 0.25], ["Hf", "4a", 0, 0, 0], ["Al", "4b", 0.5, 0.5, 0.5]], "relaxed_in": "AM05", "starting_structure": "a calculated one from the Materials Project", "before_relaxation": {"space_group": "Fm-3m", "cell": {"a": 6.624}, "sites": [["Au", "8c", 0.25, 0.25, 0.25], ["Hf", "4a", 0, 0, 0], ["Al", "4b", 0.5, 0.5, 0.5]]}}, "values": {"volume_Å3_per_atom": 17.4, "density_g_per_cm3": 14.3, "formation_energy_eV_per_atom": -0.531, "band_gap_eV": 0.0, "magnetic_order": "none"}, "notes_on_the_results": {"notes": ["Relaxed Au₂HfAl: space group Fm-3m, 4 atoms in the primitive cell, 17.40 Å³ per atom, 14.30 g/cm³", "Neighbours: Au has 4 Hf at 2.83 Å, 4 Al at 2.83 Å and 6 Au at 3.26 Å. Hf has 8 Au at 2.83 Å and 6 Al at 3.26 Å. Al has 8 Au at 2.83 Å and 6 Hf at 3.26 Å.", "Formation energy: −0.531 eV per atom, from fcc Au (space group Fm-3m), hcp Hf (space group P6_3/mmc) and fcc Al (space group Fm-3m).", "Magnetism: no moments. No lower state came from starting with parallel spins.", "Band gap (AM05): none, so it is a metal. The density of states at the Fermi level, averaged over about 0.1 eV, is 0.29 per eV per atom."]}, "run_times": {"this_calculation": ["VASP, AM05 single point, 3 runs (4 atoms, light settings): from 13 s (7×7×7 k-mesh) to 27 s (7×7×7 k-mesh, spin-polarised) on 16 vCPUs (AMD EPYC), summing to 67 s.", "The learned potential PET-OMat, finite-difference Hessian to precondition DFT's relaxation, 2 runs (4 atoms): 12 to 14 s each on 4 vCPUs (AMD EPYC).", "VASP, AM05 relaxation, 2 runs (4 atoms, 3 steps): 51 s (7×7×7 k-mesh) and 98 s (12×12×12 k-mesh) on 16 vCPUs (AMD EPYC).", "VASP, AM05 single point with band energies (4 atoms, 9×9×9 k-mesh, bands at 72 k-points): 32 s on 16 vCPUs (AMD EPYC).", "Together these used 68 vCPU-minutes."]}}